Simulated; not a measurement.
{"formula": "Ba2Rh2Sn3", "space_group": "C2/m", "property": "relaxed structure and formation energy", "method": {"name": "r²SCAN", "program": "dft", "known_error": "On alloys and other crystals with few anions or none in our tests, it missed measured formation enthalpies by 0.05 eV per atom and volumes by 1.5% on average. Its competing phases and elements may have used any of our builds. Put on one zero, their energies agreed within 0.13 meV per atom in nine of ten, but about one magnetic run in fifty ended in another state."}, "notes": ["A learned potential took the relaxation's first steps, and DFT finished it. No distortion of lower symmetry was looked for, except any that an order of spins or orbitals brings, so the crystal may be unstable against one.", "The values with spin–orbit coupling rest on a further run, with no atom moved. All the others leave it out.", "The hull is built from a list of measured and predicted phases of these elements, in the same method. Most of those were relaxed by a learned potential and then loosely by DFT, which in a few left the potential's cell as it was.", "In our tests the cohesive energies of 22 transition metals missed by 0.4 eV per atom on average, and a compound carries its elements' errors in proportion.", "The states at the Fermi level are averaged over about 0.1 eV.", "A label such as Sn1 counts that element's sites, in the structure's order.", "The formation energy is relative to bcc Ba, fcc Rh and grey Sn.", "Our list of phases has no other structure of this formula, so none was compared.", "r²SCAN puts grey tin, the reference for Sn, about 0.1 eV per atom too far below white tin, the metal (against the real difference in Mehl et al., arXiv:2010.07168). So a metal's formation energy can be about 0.1 eV too high for each Sn atom, as our fit to measured intermetallics also finds, with a wide scatter. That changes its energy above the hull only where elemental Sn is a competing phase."], "structure": {"cell": {"a": 12.216, "b": 4.361, "c": 8.184, "beta": 121.31}, "sites": [["Ba", "4i", 0.3625, 0, 0.2331], ["Rh", "4i", 0.3759, 0, 0.7903], ["Sn", "2a", 0, 0, 0], ["Sn", "4i", 0.1492, 0, 0.4415]], "relaxed_in": "r²SCAN", "before_relaxation": {"source": "a calculated one from the Alexandria database", "space_group": "C2/m", "cell": {"a": 12.189, "b": 4.414, "c": 8.192, "beta": 120.75}, "sites": [["Ba", "4i", 0.3606, 0, 0.2309], ["Rh", "4i", 0.3756, 0, 0.7891], ["Sn", "2a", 0, 0, 0], ["Sn", "4i", 0.1473, 0, 0.442]]}}, "values": {"formation_energy_eV_per_atom": -0.626, "energy_above_hull_meV_per_atom": 89, "cohesive_energy_eV_per_atom": 4.16, "band_gap_eV": 0.0, "states_at_fermi_level_per_eV_per_atom": 0.43, "unenhanced_sommerfeld_coefficient_mJ_per_K2_per_mol_of_atoms": 1.01, "density_g_per_cm3": 7.46, "volume_Å3_per_atom": 26.61, "magnetic_order": "none", "formation_energy_with_spin_orbit_eV_per_atom": -0.625, "band_gap_with_spin_orbit_eV": 0.0, "states_at_fermi_level_with_spin_orbit_per_eV_per_atom": 0.43, "dimensions_of_bonding": 3, "is_polar": false, "nearest_neighbours_Å": {"Rh–Sn": 2.7, "Ba–Rh": 3.3}, "neighbours": {"Ba": "4 Rh (1 at 3.30, 2 at 3.56 and 1 at 3.71 Å), 8 Sn at 3.50 to 3.81 Å and 3 Ba (1 at 3.89 and 2 at 4.00 Å)", "Rh": "5 Sn (2 at 2.70, 1 at 2.76 and 2 at 2.80 Å), 1 Rh at 3.19 Å and 4 Ba (1 at 3.30, 2 at 3.56 and 1 at 3.71 Å)", "Sn1": "4 Rh at 2.70 Å, 2 Sn at 3.09 Å and 6 Ba (2 at 3.80 and 4 at 3.81 Å)", "Sn2": "3 Rh (1 at 2.76 and 2 at 2.80 Å), 3 Sn (2 at 3.05 and 1 at 3.09 Å) and 5 Ba (2 at 3.50, 2 at 3.70 and 1 at 3.78 Å)"}, "lowest_mixture_of_other_formulas": [{"formula": "BaRh2Sn2", "space_group": "I4/mmm", "share_of_atoms": 0.714, "formation_energy_eV_per_atom": -0.663, "structure_is_by_analogy": true}, {"formula": "BaSn", "space_group": "Cmcm", "share_of_atoms": 0.286, "formation_energy_eV_per_atom": -0.846, "structure_is_from": "the Materials Project"}], "energy_above_that_mixture_meV_per_atom": 89}, "notes_on_the_results": {"notes": ["No lower state came from starting with parallel or opposed spins."]}, "run_times": {"relaxation_and_ground_state": ["The learned potential PET-MAD, first guess at the structure, which DFT may not use (7 atoms): 12 s on 4 vCPUs (Intel Xeon).", "r²SCAN single point, 9 runs (7 atoms): from 7 s (192 k-points, light settings) to 20 s (192 k-points, spin-polarised, light settings) on 4 vCPUs (AMD EPYC), summing to 1.9 min.", "r²SCAN single point, 4 runs (14 atoms, spin-polarised, light settings): from 9 s (96 k-points) to 13 s (108 k-points) on 16 vCPUs, summing to 43 s.", "r²SCAN relaxation, 2 runs (7 atoms): 16 s (450 k-points, 5 steps) and 22 s (200 k-points, 6 steps) on 16 vCPUs (Intel Xeon).", "r²SCAN single point with band energies (7 atoms, 240 k-points, bands at 320 k-points): 10 s on 16 vCPUs (AMD EPYC).", "r²SCAN single point with density of states (7 atoms, 108 k-points, 864-point k-mesh for the density of states): 7 s on 16 vCPUs (AMD EPYC).", "r²SCAN+SOC single point with density of states (7 atoms, 108 k-points, 864-point k-mesh for the density of states): 32 s on 16 vCPUs (Intel Xeon).", "Together these used 43 vCPU-minutes."]}}